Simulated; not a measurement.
{"formula": "TiVFe", "space_group": "Cmcm", "property": "plasma frequency and Fermi velocity", "method": {"name": "r²SCAN", "program": "The DFT code and BoltzTraP2 26.3.1", "known_error": "In our tests on 28 metals, its plasma frequencies missed the measured ones by 13% in the median and were mostly too high, most of all in the magnets Fe and FeSn, at 1.7 and 2.6 times the measured."}, "notes": ["BoltzTraP2 interpolated the bands from 1469 irreducible k-points. The sums over the Fermi surface are at 300 K, without spin–orbit coupling. The plasma frequency is Drude's, unscreened. All electrons are taken to have one mean free path λ, which isn't calculated. Correlations that make electrons heavier are left out.", "These are the figures of the magnetic order that is given, and can change much with that order.", "The remaining notes are on the crystal's structure and ground state.", "r²SCAN puts the magnetic metals Cr, Fe and Co too low in energy beside many of their compounds, so one that has been made can seem unstable, most of all where that element is among its competing phases.", "r²SCAN can give a metal moments that are too large, or that the real one lacks, and can choose the wrong order."], "structure": {"cell": {"a": 4.191, "b": 9.153, "c": 4.18}, "sites": [["Ti", "4c", 0, 0.094, 0.25], ["V", "4c", 0, 0.4094, 0.25], ["Fe", "4c", 0, 0.7505, 0.25]], "relaxed_in": "r²SCAN", "starting_structure": "a calculated one from the Alexandria database"}, "values": {"plasma_frequency_eV": 4.01, "rms_fermi_velocity_1e5_m_per_s": 3.79, "resistivity_times_mean_free_path_1e-16_ohm_m2": 12.1, "lowest_plasma_frequency_eV": 2.94, "highest_plasma_frequency_eV": 4.46, "resistivity_times_mean_free_path_along_best_axis_1e-16_ohm_m2": 9.95, "resistivity_times_mean_free_path_along_worst_axis_1e-16_ohm_m2": 21.0}, "ground_state": {"method": "r²SCAN", "program": "dft", "energy_above_hull_meV_per_atom": 74, "magnetic_order": "antiferromagnetic"}, "notes_on_the_results": {"notes": ["The plasma frequency is 4.46 eV along a, 4.45 along c and 2.94 along b, with a root mean square of 4.01. On their own k-mesh, these sums have 0.57 states per eV and atom at the Fermi level.", "The resistivity times λ is 9.95 × 10⁻¹⁶ Ω m² along c, 9.99 along a and 21.0 along b, with a harmonic mean of 12.1.", "The remaining notes are on the crystal's structure and ground state.", "Another structure of this formula, one built by analogy with a form of ZrVFe, in space group Amm2, lies 35 meV per atom below the crystal."]}, "run_times": {"this_property": ["r²SCAN single point with band energies, 10 runs (12 atoms, 576 k-points, spin-polarised): from 27 s (bands at 100 k-points) to 79 s (bands at 320 k-points) on 16 vCPUs (Intel Xeon), summing to 8.5 min.", "BoltzTraP2, band interpolation and Boltzmann transport, 4 runs (12 atoms, 24 bands): from 4 s (100 irreducible k-points) to 15 s (1,469 irreducible k-points) on 4 vCPUs (AMD EPYC), summing to 32 s.", "Together these used 2.3 vCPU-hours."]}}